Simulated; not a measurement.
{"formula": "Pd2Ga", "space_group": "Pnma", "property": "optical response and colour of a metal", "method": {"name": "r²SCAN", "program": "dft", "known_error": "In our tests on 21 metals, its reflectance near 633 nm missed the measured one by 4 percentage points in the median, but by 19 to 28 in copper, TiN and AuAl₂, and in an earlier test by 38 in VN."}, "notes": ["The spectrum is that of independent particles, without local fields or spin–orbit coupling. The free electrons' damping isn't calculated, but taken as 0.1 eV. The transitions between bands are smeared by 0.1 eV, and their lifetimes, which would smooth peaks and dips, are left out.", "A reflectance is a flat surface's at normal incidence, and the colour is that of its mirror reflection in daylight. They and ε are means over polarisations. The film is free-standing and has that mean ε, and the sunlight is AM1.5G. The sphere is far smaller than the wavelength, and a value for a range is a mean over photon energy.", "The lowest plasmon is taken as the first energy at which ε₁ rises through zero with an ε₂ under 2, or under 5 if that zero is sharp."], "caution": "The crystal's structure or ground state is in some doubt; see the notes after the results.", "values": {"unscreened_plasma_energy_of_free_electrons_eV": 4.85, "least_unscreened_plasma_energy_over_polarisations_eV": 3.55, "polarisation_of_plasmon_and_onset": "along c", "lowest_plasmon_eV": null, "interband_onset_eV": null, "reflectance_percent": {"450 nm": 52, "550 nm": 59, "633 nm": 63, "650 nm": 63}, "permittivity_at_633_nm": {"ε1": -8.7, "ε2": 20}, "interband_ε2": {"0.5 eV": 63, "0.75 eV": 37, "1 eV": 28, "1.25 eV": 33, "1.5 eV": 30, "2 eV": 18, "3 eV": 10, "5 eV": 6.3}, "plasmonic_quality_−ε1/ε2_at_633_nm": 0.44, "colour_CIELAB": {"L*": 82, "a*": 1, "b*": 7, "C*": 7}, "sunlight_absorbed_by_an_opaque_piece_percent": 37, "daylight_through_a_10_nm_film_percent": 27, "width_of_hyperbolic_range_eV": 0.0, "absorption_of_a_small_sphere_in_water_um2_per_um3": {"400 to 700 nm": 20, "700 to 1350 nm": 4.7}, "mean_interband_ε2_from_800_to_2500_nm": 36}, "structure": {"cell": {"a": 5.54, "b": 4.055, "c": 7.798}, "sites": [["Pd", "4c", 0.0411, 0.25, 0.2066], ["Pd", "4c", 0.1633, 0.25, 0.5662], ["Ga", "4c", 0.2063, 0.25, 0.8916]], "relaxed_in": "r²SCAN", "starting_structure": "a measured one from the Crystallography Open Database"}, "ground_state": {"method": "r²SCAN", "program": "dft", "energy_above_hull_meV_per_atom": 0, "magnetic_order": "none"}, "notes_on_the_results": {"notes": ["The free electrons' plasma energy is 4.85 eV (3.5 along a, 5.1 along b and 5.7 along c). The plasmon is given for light polarised along c, where the crystal conducts best. That polarisation's ε₁ first rises through zero at 4.11 eV, but with an ε₂ of 5.8 that is too damped to count as a plasmon. That polarisation has no plasmon up to 24 eV.", "For light polarised along c, the ε₂ of the transitions between bands is already over 1 at 0.3 eV, the lowest energy that is looked at, so no onset is given.", "At 633 nm, depending on the polarisation, it reflects 61% along a, 63% along b and 66% along c, a contrast of 5 points.", "The absorption of a small sphere of it in water has no strong, clear peak between 0.5 and 5 eV, but rises to 61 μm² per μm³ by 5 eV. The sphere's plasmon needs ε₁ near −3.5 and a small ε₂.", "From 5.14 eV to 6.42 eV, ε₁ is negative for one polarisation and positive for another, and that is the widest of several such stretches. But to count as hyperbolic it has to be larger in size than ε₂ in both, and no such range is 0.05 eV wide. Within that stretch it comes nearest at 6.18 eV, where ε is 0.59 + 5.1i along a, −0.58 + 5.0i along b and 0.02 + 5.0i along c.", "The remaining notes are on the crystal's structure and ground state.", "Learned potentials relaxed some other structures of this formula and put them higher, and DFT didn't calculate them, so one may still be lower."]}, "run_times": {"this_property": ["r²SCAN single point with independent-particle optics (12 atoms, 336 k-points, 94 empty bands): 90 min on 4 vCPUs (AMD EPYC)."]}}